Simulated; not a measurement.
{"formula": "Li3WF7", "space_group": "R3m", "property": "orbital make-up of the electronic states", "method": {"name": "r²SCAN+U (U = 3 eV on W), with Löwdin's projections of the states", "program": "our DFT code", "known_error": "In our tests on eleven compounds of Cr to Ni, VASP's U, which acts on other orbitals than our DFT code's, gave the d states 1 to 9 points more of the valence edge, in one made the lowest empty state another band's, and moved the d states' centre up by up to 0.4 eV and the anion's p down by up to 0.6 in the five where those were compared, while another choice of orbitals often changes a share by 10 to 60% of itself."}, "notes": ["Our DFT code projects the states on free atoms' orbitals, made orthogonal by Löwdin's method, and our own script averages over energy, so counts and shares are approximate.", "A shell's centre is the mean energy of the middle 80% of its filled states, over all its element's atoms, and its marks are the means around their 10% and 90% points. Its count includes its share of the bonds, so a formally empty shell has one too.", "What a shell has below the lowest energy that is counted, as in the 2s bands of N, O and F, is left out, so its count can be short.", "Energies are from the valence-band top, and states are counted down to −12 eV. A shell may have gaps between its marks, so its centre is a mean and needn't be a level. Weight in a distant band can pull a mark far out, and the centre too.", "The U lowers the filled states of the shell that it acts on and raises the empty ones, so these figures depend on its size.", "The shares of the highest filled and the lowest empty state are means over any states that are degenerate with them. Those within 0.3 eV can differ, since a flatter band nearby can outweigh that state.", "The rest of the states lies in shells that aren't named, such as most elements' outer s, or in no orbital, as between the atoms. Most metals' empty p shells aren't projected on, so their neighbours' counts and shares take in part of that weight.", "These states are calculated without spin–orbit coupling, which would split W 5d.", "The remaining notes are on the crystal's structure and ground state.", "The gap in r²SCAN+U may be too narrow, but a U on Mo or W can also open a gap in a crystal that is really a metal.", "The magnetic orders were compared without spin–orbit coupling, which is strong on W, and can change which is lowest.", "r²SCAN+U can choose the wrong magnetic order, or give one to a crystal that really has none."], "caution": "The crystal's structure or ground state is in some doubt; see the notes after the results.", "values": {"filled_shells": {"W 5d": {"electrons_per_atom": 3.3, "centre_eV": -3.84, "lower_mark_eV": -6.8, "upper_mark_eV": 0.0}, "F 2p": {"electrons_per_atom": 5.7, "centre_eV": -4.74, "lower_mark_eV": -6.5, "upper_mark_eV": -3.4}}, "shares_within_0.3_eV_of_the_valence_band_top_percent": {"W 5d": 65, "F 2p": 32, "the rest": 3}, "shares_within_0.3_eV_of_the_conduction_band_bottom_percent": {"W 5d": 73, "F 2p": 17, "the rest": 10}, "shares_of_the_highest_filled_state_percent": {"W 5d": 64, "F 2p": 34, "the rest": 2}, "shares_of_the_lowest_empty_state_percent": {"W 5d": 71, "F 2p": 15, "the rest": 14}, "other_spins_edge_below_the_valence_band_top_eV": 2.91, "other_spins_edge_above_the_conduction_band_bottom_eV": 0.8, "top_and_bottom_have_opposite_spins": false}, "structure": {"cell": {"a": 7.524, "c": 7.976}, "sites": [["Li", "9b", 0.1399, 0.8601, 0], ["W", "3a", 0, 0, 0.6787], ["F", "3a", 0, 0, 0.9382], ["F", "9b", 0.1515, 0.8485, 0.7588], ["F", "9b", 0.2139, 0.7861, 0.1925]], "relaxed_in": "r²SCAN+U (U = 3 eV on W)", "starting_structure": "a calculated one from the Alexandria database"}, "ground_state": {"method": "r²SCAN+U", "program": "our DFT code", "energy_above_hull_meV_per_atom": 55, "magnetic_order": "ferromagnetic", "kind_of_order_is_decided_in_this_method": false}, "notes_on_the_results": {"notes": ["The remaining notes are on the crystal's structure and ground state.", "The magnetic order is undecided, since the lowest states are too close to rank with confidence.", "The gap depends on the order: in r²SCAN+U and on the same k-points, another state, with opposed spins and no net moment, has a gap that is 0.15 eV wider.", "The electrons with a U may settle in several states, and this is the lowest that a search found in this cell."]}, "run_times": {"this_property": ["Our DFT code, r²SCAN+U single point with density of states (11 atoms, 5×5×5 k-mesh, 11×11×11 k-mesh for the density of states, spin-polarised): 31 s on 16 vCPUs (Intel Xeon)."]}}